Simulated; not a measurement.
{"formula": "K3TmSc2S6", "space_group": "C2/m", "property": "electric field gradients and quadrupole couplings", "method": {"name": "r²SCAN", "program": "our DFT code", "known_error": "In our tests on 74 crystals, 83 quadrupole couplings of various elements lay typically 10% from the measured ones, and within 25% four times in five, though small ones can be far off."}, "notes": ["The gradients are for atoms at rest. Vzz is the tensor's principal value of largest size. A coupling is the size of eQVzz/h, for the isotope's tabulated quadrupole moment Q (Stone, IAEA, INDC(NDS)-0833, 2021). A site's number counts its element's sites in the structure's order.", "Any hyperfine field from the 4f moments of Tm is left out.", "The remaining notes are on the crystal's structure and ground state.", "Tm is calculated as trivalent, with its 4f electrons held in the core, so their moment and levels are left out. Its PAW file is pslibrary's, regenerated with an added f projector that was set by agreement with VASP.", "Tm's empty 4f level may really lie below the conduction band, and narrow the gap.", "The gap in r²SCAN is usually too narrow, unless a real 4f level lies inside it."], "structure": {"cell": {"a": 6.716, "b": 11.634, "c": 7.613, "beta": 107.12}, "sites": [["K", "2a", 0, 0, 0], ["K", "4g", 0, 0.3348, 0], ["Tm", "2d", 0, 0.5, 0.5], ["Sc", "4h", 0, 0.1668, 0.5], ["S", "4i", 0.223, 0, 0.695], ["S", "8j", 0.2362, 0.329, 0.6954]], "relaxed_in": "r²SCAN", "starting_structure": "a calculated one from the Alexandria database"}, "values": {"sites": {"K1": {"Vzz_1e21_V_per_m2": -2.58, "asymmetry": 0.02, "isotope": "39K", "quadrupole_coupling_size_MHz": 3.76, "highest_NQR_line_MHz": 1.88}, "K2": {"Vzz_1e21_V_per_m2": -2.53, "asymmetry": 0.03, "isotope": "39K", "quadrupole_coupling_size_MHz": 3.69, "highest_NQR_line_MHz": 1.85}, "Tm": {"Vzz_1e21_V_per_m2": null}, "Sc": {"Vzz_1e21_V_per_m2": 0.5, "asymmetry": 0.02, "Vzz_axis": "at 57° to its shortest bond (to S)", "isotope": "45Sc", "quadrupole_coupling_size_MHz": 2.68, "highest_NQR_line_MHz": 0.574}, "S1": {"Vzz_1e21_V_per_m2": -1.2, "asymmetry": 0.35, "isotope": "33S", "quadrupole_coupling_size_MHz": 2.01, "highest_NQR_line_MHz": 1.02}, "S2": {"Vzz_1e21_V_per_m2": -1.19, "asymmetry": 0.33, "isotope": "33S", "quadrupole_coupling_size_MHz": 1.99, "highest_NQR_line_MHz": 1.01}}}, "ground_state": {"method": "r²SCAN", "program": "our DFT code", "energy_above_hull_meV_per_atom": 4, "magnetic_order_without_4f_moments": "none"}, "notes_on_the_results": {"notes": ["In 10²¹ V/m², Vzz comes out as +4.98 (asymmetry 0.03) at Tm. That isn't given as a value, since the 4f electrons are frozen as a round shell, which leaves out their own gradient."]}, "run_times": {"this_property": ["Our DFT code, r²SCAN single point with electric field gradients (12 atoms, 180 k-points): 22 s on 16 vCPUs (Intel Xeon)."]}}